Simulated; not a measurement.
{"material": "Pnma PtSi(100) on Fm-3m LaSe(100)", "family": "joints between two conductors", "design": {"substrate": "LaSe", "film": "PtSi", "fit": 1}, "method": "One abrupt interface between two stoichiometric slabs in vacuum, at 0 K, with the film strained to the substrate. Indices are on the axes of each space group's standard setting. Each crystal was relaxed beforehand in r²SCAN+rVV10 in VASP. The learned potential PET-MAD ranked its faces and endings, and with D3 chose the arrangement, and but for magnetic metals and some other magnets set the film's thinning and inner displacements and each slab's far face, which DFT holds as they are. r²SCAN+rVV10 in our DFT code (PAW, 480 eV, dipole correction) relaxed up to 6 Å on each side of the interface, and the same atoms of each slab alone, for up to three pairs of endings. The values are those of the pair with the highest work of separation less the cost of its two cuts, which is the potential's less what the bare slabs gain in DFT.", "check_against_measurements": {"summary": "The works were compared with published values for 30 pairs. The 6 pairs of solid elements, whose values rest on estimated surface energies, were 0.27 J/m² off (root mean square), but the 24 of a metal on a carbide, nitride or boride, mostly measured as liquid drops and then raised by 28% (the median by which the solid metals' calculated surface energies exceed their liquids' measured surface tensions), were 1.3 J/m² too high on average, and their differences hardly beat predicting none (1.15 against 1.26 J/m²). The work functions of 41 faces, nearly all of elements, were 0.31 eV off, and 0.11 eV too low on average. Works between other compounds, and the distance, are unchecked. About a fifth of the library was added after this comparison: most of its magnets, ordered alloys and semimetals, every crystal of over 24 atoms, and those with Pr, Nd or a noble gas.", "properties": {"work of separation": {"bar": "missed, with an error in a change of 1.18 J/m², against a bar of 0.45 and 1.44 for predicting no change", "least_change_taken_as_resolved": "1.45 J/m²"}, "contact potential": {"bar": "missed, with an error in a change of 0.41 eV, against a bar of 0.30 and 0.82 for predicting no change", "least_change_taken_as_resolved": "0.45 eV"}}}, "warnings": ["Nothing tests how far the two crystals would react in time, or whether this interface could be grown. Other faces, endings or oxygen contents can give very different values."], "substrate": {"formula": "LaSe", "space_group": "Fm-3m", "lattice_lengths_A": [6.083, 6.083, 6.083], "face": "(100)", "cells_in_the_ending": 1, "outer_planes_before_relaxing": "LaSe, LaSe at 3.0 Å", "on_the_relaxed_bare_face": "each element's outermost atom lies at a depth of 0.0 Å for Se and 0.3 Å for La", "bare_work_function_eV": 2.27}, "film": {"formula": "PtSi", "space_group": "Pnma", "lattice_lengths_A": [5.611, 3.606, 5.932], "face": "(100)", "cells_in_the_ending": 1, "outer_planes_before_relaxing": "Si, Pt₂ at 1.0 Å, Si at 2.0 Å, Si at 2.8 Å", "on_the_relaxed_bare_face": "each element's outermost atom lies at a depth of 0.0 Å for Si and 0.8 Å for Pt", "note": "The lattice lengths are the unstrained crystal's, and the bare levels the strained film's.", "bare_work_function_eV": 5.14}, "fit": "5 cells of PtSi(100) on 6 of LaSe(100), with [001] along [001], in 111.0 Å² and 148 atoms; the film is strained by +2.6% and +1.2% in the plane and −1.8% along its normal", "values": {"work_of_separation_J_per_m2": 2.12, "shortest_distance_across_A": 2.81, "contact_potential_eV": 2.87}, "standard_errors": {}, "definitions": {"work_of_separation_J_per_m2": "The energy to part the interface into two relaxed slabs, with the film still strained.", "shortest_distance_across_A": "The shortest distance between an atom of the substrate and one of the film.", "contact_potential_eV": "The film's work function less the substrate's, on the bare faces that join."}, "search": ["the learned potential PET-MAD, with D3's dispersion, relaxed 32 placings, and has a work of separation of 2.03 J/m² for this one", "LaSe ends, before relaxing and in one cell of its face, in LaSe, LaSe at 3.0 Å", "PtSi ends, before relaxing and in one cell of its face, in Si, Pt₂ at 1.0 Å, Si at 2.0 Å, Si at 2.8 Å"], "other_endings": [], "bonding": "shortest distance across 2.81 Å (Si–La, the film's atom first); contacts within 1.17 times their covalent radii and 0.7 Å of both atoms' shortest: Si–La 8.1 per nm² at 2.81–3.33 Å, Pt–La 6.3 per nm² at 2.92–3.71 Å", "structure": {"cell_A": [[4.302, 4.302, 0.0], [-12.905, 12.905, 0.0], [0.0, 0.0, 38.4]], "symbols": "La Se La Se La Se La Se La Se La Se La Se La Se La Se La Se La Se La Se La Se La Se La Se La Se La Se La Se La Se La Se La Se La Se La Se La Se Si Pt Pt Si Si Pt Pt Si Si Pt Pt Si Si Pt Pt Si Si Pt Pt Si Si Pt Pt Si Si Pt Pt Si Si Pt Pt Si Si Pt Pt Si Si Pt Pt Si Si Pt Pt Si Si Pt Pt Si Si Pt Pt Si Si Pt Pt Si Si Pt Pt Si Si Pt Pt Si Si Pt Pt Si Si Pt Pt Si Si Pt Pt Si Si Pt Pt Si Si Pt Pt Si Si Pt Pt Si Si Pt Pt Si Si Pt Pt Si Si Pt Pt Si", "substrate_atoms": 48, "positions_from_the_learned_potential_A": [[-6.45, 10.76, 7.14], [-8.6, 8.61, 6.85], [-8.6, 8.61, 10.0], [-6.45, 10.76, 10.04], [-6.45, 10.76, 13.07], [-8.6, 8.61, 13.17], [-8.64, 8.77, 16.75], [-6.46, 10.82, 16.01], [-10.76, 10.76, 7.14], [-8.6, 12.91, 6.85], [-8.6, 12.91, 10.0], [-10.76, 10.76, 10.04], [-6.45, 15.04, 13.02], [-8.61, 12.9, 13.13], [-8.68, 12.85, 16.95], [-6.56, 15.09, 15.95], [-2.15, 6.46, 7.14], [-4.3, 4.31, 6.85], [-4.3, 4.3, 10.0], [-2.15, 6.46, 10.04], [-2.14, 6.45, 13.07], [-4.29, 4.31, 13.16], [-4.14, 4.28, 16.75], [-2.08, 6.45, 16.01], [-6.45, 6.46, 7.14], [-4.3, 8.61, 6.85], [-4.3, 8.61, 10.0], [-6.45, 6.46, 10.04], [-6.45, 6.46, 13.1], [-4.29, 8.61, 13.15], [-4.31, 8.58, 16.89], [-6.44, 6.45, 16.03], [2.15, 2.16, 7.14], [-0.0, 0.01, 6.85], [-0.0, 0.0, 10.0], [2.15, 2.15, 10.04], [-10.75, 15.06, 13.01], [4.3, 4.3, 13.06], [0.08, 0.08, 16.17], [2.18, 2.18, 15.96], [-2.15, 2.16, 7.14], [-0.0, 4.31, 6.85], [-0.0, 4.3, 10.0], [-2.15, 2.15, 10.04], [2.13, 6.45, 13.02], [-0.01, 4.29, 13.12], [-0.05, 4.21, 16.95], [2.19, 6.35, 15.95], [-3.81, 3.94, 31.55], [-4.18, 6.15, 30.74], [-1.1, 6.64, 30.65], [-1.51, 8.82, 29.81], [-2.39, 5.36, 29.04], [-4.66, 5.67, 27.95], [-0.76, 6.99, 27.87], [-3.01, 7.32, 27.0], [-3.82, 3.91, 26.19], [-4.16, 6.14, 25.21], [-1.18, 6.56, 25.17], [-1.52, 8.79, 24.18], [-2.35, 5.36, 23.42], [-4.58, 5.7, 22.5], [-0.7, 7.03, 22.44], [-2.95, 7.28, 21.36], [-3.87, 3.9, 20.59], [-4.32, 6.06, 19.7], [-1.14, 6.5, 19.64], [-1.71, 8.73, 18.9], [-6.39, 6.52, 31.55], [-6.76, 8.73, 30.74], [-3.68, 9.23, 30.65], [-4.09, 11.4, 29.81], [-4.97, 7.94, 29.04], [-7.25, 8.25, 27.95], [-3.34, 9.57, 27.87], [-5.59, 9.9, 27.0], [-6.41, 6.5, 26.19], [-6.74, 8.73, 25.21], [-3.76, 9.14, 25.17], [-4.1, 11.37, 24.18], [-4.95, 7.95, 23.41], [-7.19, 8.3, 22.5], [-3.3, 9.59, 22.48], [-5.61, 9.94, 21.36], [-2.16, 10.74, 20.64], [-6.84, 8.58, 19.7], [-3.87, 9.03, 19.79], [-4.17, 11.2, 18.89], [-8.97, 9.1, 31.55], [-9.34, 11.31, 30.74], [-6.26, 11.81, 30.65], [-6.67, 13.98, 29.81], [-7.56, 10.52, 29.04], [-9.83, 10.83, 27.95], [-5.92, 12.15, 27.87], [-8.17, 12.48, 27.0], [-8.99, 9.08, 26.19], [-9.33, 11.31, 25.21], [-6.34, 11.72, 25.17], [-6.68, 13.95, 24.18], [-7.53, 10.54, 23.42], [-9.76, 10.89, 22.49], [-5.86, 12.19, 22.44], [-8.12, 12.51, 21.43], [-9.0, 9.03, 20.59], [-9.32, 11.26, 19.7], [-6.4, 11.76, 19.64], [-6.59, 14.01, 18.8], [-11.56, 11.68, 31.55], [0.98, 0.99, 30.74], [-8.84, 14.39, 30.65], [3.66, 3.66, 29.81], [-10.14, 13.1, 29.04], [0.5, 0.51, 27.95], [-8.5, 14.74, 27.87], [2.16, 2.16, 27.0], [-11.57, 11.66, 26.19], [-11.91, 13.89, 25.21], [-8.92, 14.3, 25.17], [-9.26, 16.53, 24.18], [-10.1, 13.13, 23.4], [-12.32, 13.47, 22.47], [-8.46, 14.8, 22.43], [-10.71, 15.09, 21.25], [-11.56, 11.65, 20.57], [0.88, 0.88, 19.63], [-8.85, 14.24, 19.67], [3.5, 3.51, 18.83], [-1.23, 1.36, 31.55], [-1.6, 3.57, 30.74], [1.48, 4.06, 30.65], [1.07, 6.24, 29.81], [0.19, 2.78, 29.04], [-2.08, 3.09, 27.95], [1.82, 4.41, 27.87], [-0.42, 4.74, 27.0], [-1.24, 1.33, 26.19], [-1.58, 3.56, 25.21], [1.4, 3.97, 25.17], [1.06, 6.2, 24.18], [0.24, 2.79, 23.4], [-2.0, 3.12, 22.48], [1.9, 4.43, 22.43], [-0.38, 4.78, 21.43], [-1.25, 1.34, 20.57], [-1.64, 3.58, 19.7], [1.33, 4.06, 19.67], [1.11, 6.32, 18.8]], "relaxed_positions_A": [[-6.45, 10.76, 7.14], [-8.6, 8.61, 6.85], [-8.6, 8.61, 10.0], [-6.45, 10.76, 10.04], [-6.48, 10.74, 13.07], [-8.62, 8.59, 13.19], [-8.69, 8.65, 16.67], [-6.54, 10.74, 16.01], [-10.76, 10.76, 7.14], [-8.6, 12.91, 6.85], [-8.6, 12.91, 10.0], [-10.76, 10.76, 10.04], [-6.47, 15.03, 13.01], [-8.63, 12.89, 13.13], [-8.72, 12.83, 17.01], [-6.58, 15.05, 15.96], [-2.15, 6.46, 7.14], [-4.3, 4.31, 6.85], [-4.3, 4.3, 10.0], [-2.15, 6.46, 10.04], [-2.17, 6.43, 13.07], [-4.32, 4.28, 13.19], [-4.26, 4.21, 16.67], [-2.17, 6.37, 16.01], [-6.45, 6.46, 7.14], [-4.3, 8.61, 6.85], [-4.3, 8.61, 10.0], [-6.45, 6.46, 10.04], [-6.47, 6.43, 13.1], [-4.32, 8.58, 13.15], [-4.38, 8.52, 16.99], [-6.5, 6.4, 16.04], [2.15, 2.16, 7.14], [-0.0, 0.01, 6.85], [-0.0, 0.0, 10.0], [2.15, 2.15, 10.04], [-10.77, 15.05, 13.03], [4.28, 4.28, 13.06], [0.04, 0.04, 16.16], [2.15, 2.15, 15.98], [-2.15, 2.16, 7.14], [-0.0, 4.31, 6.85], [-0.0, 4.3, 10.0], [-2.15, 2.15, 10.04], [2.12, 6.44, 13.01], [-0.02, 4.28, 13.13], [-0.08, 4.19, 17.01], [2.15, 6.33, 15.96], [-3.79, 3.96, 31.57], [-4.16, 6.18, 30.76], [-1.08, 6.67, 30.66], [-1.49, 8.85, 29.82], [-2.37, 5.38, 29.06], [-4.64, 5.7, 27.96], [-0.74, 7.02, 27.89], [-2.98, 7.35, 27.01], [-3.8, 3.94, 26.2], [-4.14, 6.17, 25.22], [-1.16, 6.58, 25.18], [-1.5, 8.81, 24.19], [-2.32, 5.4, 23.42], [-4.56, 5.73, 22.53], [-0.66, 7.08, 22.46], [-2.93, 7.33, 21.38], [-3.82, 3.96, 20.63], [-4.28, 6.1, 19.71], [-1.09, 6.56, 19.67], [-1.66, 8.78, 18.89], [-6.37, 6.54, 31.57], [-6.74, 8.76, 30.76], [-3.66, 9.25, 30.66], [-4.07, 11.43, 29.82], [-4.95, 7.96, 29.06], [-7.22, 8.28, 27.96], [-3.32, 9.6, 27.89], [-5.57, 9.93, 27.01], [-6.38, 6.52, 26.2], [-6.72, 8.75, 25.22], [-3.74, 9.16, 25.18], [-4.08, 11.39, 24.19], [-4.91, 7.98, 23.41], [-7.16, 8.33, 22.53], [-3.25, 9.65, 22.5], [-5.57, 9.97, 21.38], [-2.12, 10.78, 20.65], [-6.8, 8.62, 19.71], [-3.83, 9.07, 19.8], [-4.12, 11.24, 18.89], [-8.95, 9.12, 31.57], [-9.32, 11.34, 30.76], [-6.24, 11.83, 30.66], [-6.65, 14.01, 29.82], [-7.54, 10.55, 29.06], [-9.81, 10.86, 27.96], [-5.9, 12.18, 27.89], [-8.15, 12.51, 27.01], [-8.97, 9.1, 26.2], [-9.3, 11.33, 25.22], [-6.32, 11.74, 25.18], [-6.66, 13.97, 24.19], [-7.5, 10.57, 23.42], [-9.74, 10.92, 22.51], [-5.81, 12.24, 22.46], [-8.08, 12.55, 21.44], [-8.94, 9.08, 20.63], [-9.3, 11.3, 19.72], [-6.34, 11.81, 19.67], [-6.54, 14.04, 18.81], [-11.53, 11.71, 31.57], [1.0, 1.01, 30.76], [-8.82, 14.41, 30.66], [3.68, 3.68, 29.82], [-10.12, 13.13, 29.06], [0.52, 0.54, 27.96], [-8.48, 14.76, 27.89], [2.18, 2.18, 27.01], [-11.55, 11.68, 26.2], [-11.89, 13.91, 25.22], [-8.9, 14.32, 25.18], [-9.24, 16.55, 24.19], [-10.08, 13.16, 23.4], [-12.31, 13.49, 22.51], [-8.42, 14.84, 22.45], [-10.68, 15.12, 21.29], [-11.54, 11.68, 20.59], [0.93, 0.92, 19.68], [-8.82, 14.27, 19.67], [3.56, 3.55, 18.83], [-1.21, 1.38, 31.57], [-1.58, 3.59, 30.76], [1.5, 4.09, 30.66], [1.1, 6.27, 29.82], [0.21, 2.8, 29.06], [-2.06, 3.12, 27.96], [1.84, 4.44, 27.89], [-0.4, 4.77, 27.01], [-1.22, 1.36, 26.2], [-1.56, 3.59, 25.22], [1.42, 4.0, 25.18], [1.08, 6.23, 24.19], [0.27, 2.82, 23.4], [-1.98, 3.15, 22.51], [1.94, 4.48, 22.45], [-0.34, 4.81, 21.44], [-1.22, 1.36, 20.59], [-1.6, 3.6, 19.72], [1.36, 4.08, 19.66], [1.14, 6.36, 18.81]], "largest_force_eV_per_A": 0.025}, "run_times": ["structure search with the learned potential PET-MAD and D3 (148 atoms): 253 s on 16 vCPUs (AMD EPYC).", "r²SCAN+rVV10 relaxation of a slab in our DFT code, 3 runs (48 to 148 atoms): 108 to 933 s each on 16 vCPUs (AMD EPYC).", "r²SCAN+rVV10 single point of a slab in our DFT code, 3 runs (48 to 148 atoms): 49 to 423 s each on 16 vCPUs (AMD EPYC, Intel Xeon)."]}